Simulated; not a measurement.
{"formula": "Ba2As3", "space_group": "P2_1/c", "property": "electric field gradients and quadrupole couplings", "method": {"name": "r²SCAN+rVV10", "program": "dft", "known_error": "In our tests on 74 crystals, 83 quadrupole couplings of various elements lay typically 10% from the measured ones, and within 25% four times in five, though small ones can be far off."}, "notes": ["The gradients are for atoms at rest. Vzz is the tensor's principal value of largest size. A coupling is the size of eQVzz/h, for the isotope's tabulated quadrupole moment Q (Stone, IAEA, INDC(NDS)-0833, 2021). A site's number counts its element's sites in the structure's order."], "caution": "Some of these results are doubtful; see the notes after them.", "values": {"sites": {"Ba1": {"Vzz_1e21_V_per_m2": -3.49, "asymmetry": 0.49, "isotope": "137Ba", "quadrupole_coupling_size_MHz": 19.9, "highest_NQR_line_MHz": 10.4}, "Ba2": {"Vzz_1e21_V_per_m2": 6.31, "asymmetry": 0.91, "isotope": "137Ba", "quadrupole_coupling_size_MHz": 36.0, "highest_NQR_line_MHz": 20.4}, "Ba3": {"Vzz_1e21_V_per_m2": -4.75, "asymmetry": 0.81, "isotope": "137Ba", "quadrupole_coupling_size_MHz": 27.1, "highest_NQR_line_MHz": 15.0}, "Ba4": {"Vzz_1e21_V_per_m2": -4.14, "asymmetry": 0.94, "isotope": "137Ba", "quadrupole_coupling_size_MHz": 23.6, "highest_NQR_line_MHz": 13.4}, "As1": {"Vzz_1e21_V_per_m2": -29.0, "asymmetry": 0.51, "Vzz_axis": "at 89° to its shortest bond (to As)", "isotope": "75As", "quadrupole_coupling_size_MHz": 218, "highest_NQR_line_MHz": 114}, "As2": {"Vzz_1e21_V_per_m2": -28.7, "asymmetry": 0.6, "Vzz_axis": "at 85° to its shortest bond (to As)", "isotope": "75As", "quadrupole_coupling_size_MHz": 216, "highest_NQR_line_MHz": 114}, "As3": {"Vzz_1e21_V_per_m2": 29.5, "asymmetry": 0.14, "Vzz_axis": "towards a neighbouring As", "isotope": "75As", "quadrupole_coupling_size_MHz": 222, "highest_NQR_line_MHz": 111}, "As4": {"Vzz_1e21_V_per_m2": 28.8, "asymmetry": 0.14, "Vzz_axis": "towards a neighbouring As", "isotope": "75As", "quadrupole_coupling_size_MHz": 217, "highest_NQR_line_MHz": 109}, "As5": {"Vzz_1e21_V_per_m2": -29.2, "asymmetry": 0.6, "Vzz_axis": "at 84° to its shortest bond (to As)", "isotope": "75As", "quadrupole_coupling_size_MHz": 220, "highest_NQR_line_MHz": 116}, "As6": {"Vzz_1e21_V_per_m2": -28.5, "asymmetry": 0.52, "Vzz_axis": "at 86° to its shortest bond (to As)", "isotope": "75As", "quadrupole_coupling_size_MHz": 215, "highest_NQR_line_MHz": 112}}}, "structure": {"cell": {"a": 6.57, "b": 12.614, "c": 14.862, "beta": 90.57}, "sites": [["Ba", "4e", 0.043, 0.2302, 0.2325], ["Ba", "4e", 0.2461, 0.6244, 0.01], ["Ba", "4e", 0.2543, 0.124, 0.9862], ["Ba", "4e", 0.4563, 0.5222, 0.239], ["As", "4e", 0.0251, 0.5128, 0.8284], ["As", "4e", 0.1178, 0.5518, 0.6701], ["As", "4e", 0.2387, 0.113, 0.4157], ["As", "4e", 0.266, 0.6358, 0.4248], ["As", "4e", 0.3949, 0.7037, 0.6785], ["As", "4e", 0.481, 0.7369, 0.8392]], "relaxed_in": "r²SCAN+rVV10", "starting_structure": "a guess, made by putting other elements into another crystal's structure, and relaxing or resizing it with learned potentials"}, "ground_state": {"method": "r²SCAN+rVV10", "program": "dft", "energy_above_hull_meV_per_atom": 7, "magnetic_order": "none"}, "notes_on_the_results": {"notes": ["By Löwdin's projections, As1's p orbital along the axis of Vzz holds 1.48 electrons, and the two across it 1.03 each on average; As3's p orbital along the axis of Vzz holds 0.94 electrons, and the two across it 1.41 each on average; As5's p orbital along the axis of Vzz holds 1.46 electrons, and the two across it 1.01 each on average. These counts move charge from anions to cations, so they compare only between sites with like neighbours, and to about 0.03 electron. In our tests such counts followed large changes of a gradient, but not always those of about 10%.", "Where the asymmetry is near 1, Vzz's sign and axis say little.", "The remaining notes are on the crystal's structure and ground state.", "Learned potentials relaxed some other structures of this formula and put them higher, and DFT didn't calculate them, so one may still be lower.", "At its size, the gap in r²SCAN+rVV10 is typically 20 to 40% too narrow, by our tests, and can be under half the real one."]}, "run_times": {"this_property": ["r²SCAN+rVV10 single point with electric field gradients (40 atoms, 45 k-points): 80 s on 16 vCPUs (Intel Xeon).", "r²SCAN+rVV10 single point (40 atoms, 45 k-points): 1.9 min on 16 vCPUs (Intel Xeon).", "Together these used 51 vCPU-minutes."]}}